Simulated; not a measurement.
{"formula": "La2MgIrO6", "space_group": "P2_1/c", "property": "surface energy and band edges", "of": {"face": "(1 1 -3)", "termination": "O, with 3 O at 0.45 Å beneath it as cut"}, "method": {"name": "r²SCAN on a slab, with HSE06 for the band edges that are marked so", "program": "dft", "known_error": "Magnets with a gap are untested, and on ten faces of other crystals ionisation energies were on average 0.8 eV too low in r²SCAN and 0.4 eV off in HSE06, and up to 1.7 and 1.1 too low."}, "notes": ["Those differ slightly, which adds to the error of any difference between the runs, and can by itself fail a check.", "The slab was started in the crystal's magnetic order, and no other was tried at the face.", "The moments are sizes, for each element's outermost atoms, however deep those lie. Each is within a sphere whose radius is about 0.4 of its atom's shortest bond, so a change in that bond at the face changes the value by that alone.", "The cut isn't flat, but goes round some atoms.", "The slab's atoms weren't shaken in DFT, so any distortion that orders the orbitals at the face may have been missed. In our tests with a U on six faces whose ions have a choice of orbitals, shaking lowered two surface energies, by 12 and 23%.", "The slab is bare and stoichiometric. A learned potential (PET-OMat) chose its cut and starting positions, from which r²SCAN relaxed it, with its middle held. A reconstruction may have been missed.", "The remaining notes are on the crystal's structure and ground state.", "The ground state's band edges weren't searched for again with spin–orbit coupling, so its gap with that may be too wide. The ground state's two gaps alone don't show whether spin–orbit coupling has inverted the bands.", "The magnetic orders were compared without spin–orbit coupling, which is strong on Ir, and can change which is lowest.", "r²SCAN can choose the wrong magnetic order, or give one to a crystal that really has none."], "caution": "Some of these results are doubtful; see the notes after them.", "values": {"surface_energy_J_per_m2": 1.43, "ionisation_energy_eV": 4.46, "electron_affinity_eV": 4.17, "ionisation_energy_hse06_eV": 5.15, "electron_affinity_hse06_eV": 3.6, "tensile_surface_stress_averaged_over_directions_N_per_m": 0.6, "outer_atoms_move_out_from_slab_middle_A": {"O": -0.21}, "moment_within_spheres_of_topmost_atoms_μB": {"Ir": 0.55}, "their_moment_within_spheres_in_the_crystal_μB": {"Ir": 0.45}}, "structure": {"cell": {"a": 5.542, "b": 5.593, "c": 9.712, "beta": 124.29}, "sites": [["La", "4e", 0.2428, 0.0428, 0.7489], ["Mg", "2a", 0, 0, 0], ["Ir", "2d", 0.5, 0, 0.5], ["O", "4e", 0.1703, 0.2054, 0.4574], ["O", "4e", 0.2524, 0.7126, 0.4561], ["O", "4e", 0.3283, 0.0177, 0.2492]], "relaxed_in": "r²SCAN", "starting_structure": "a calculated one from the Materials Project", "slab": {"atoms": 120, "thickness_A": 16.8, "surface_cell": {"a": 7.87, "b": 11.28, "gamma": 90.1}}}, "ground_state": {"method": "r²SCAN", "program": "dft", "energy_above_hull_meV_per_atom": 0, "magnetic_order": "antiferromagnetic"}, "notes_on_the_results": {"notes": ["The cut breaks 16.9 La–O (2.39 to 3.17 Å), 6.8 Mg–O (2.05 to 2.06 Å) and 2.3 Ir–O (2.06 Å) bonds per nm², besides 2.3 La–O (3.19 Å) contacts, for the two new faces together.", "The values leave out spin–orbit coupling, which takes the crystal's gap from 0.29 to 0.21 eV, and can move both band edges. If it inverts the bands, the real face may have states that cross the gap.", "Another cut of this face gives 1.4 J/m².", "The remaining notes are on the crystal's structure and ground state.", "Without a U, the gap in r²SCAN of a compound with moments on an open d shell can be several times too narrow.", "Spin–orbit coupling takes the ground state's largest spin moment from 0.44 to 0.27 μB."]}, "run_times": {"this_property": ["The learned potential PET-OMat, first guess at the structure, which DFT may not use (40 atoms): 11 s on 4 vCPUs (AMD EPYC).", "The learned potential PET-OMat, screening and relaxations of candidate slabs, 4 runs: from 2.5 min (at most 96 atoms, 1 face) to 7.6 min (at most 200 atoms, 8 faces) on 16 vCPUs, summing to 17 min.", "r²SCAN relaxation in a fixed cell, 8 runs (6 k-points, spin-polarised, cell with vacuum): from 2.7 min (80 atoms, 9 steps) to 6.2 min (120 atoms, 8 steps) on 16 vCPUs (AMD EPYC), summing to 38 min.", "r²SCAN single point, 15 runs (spin-polarised): from 43 s (40 atoms, 72 k-points) to 8.0 min (120 atoms, 12 k-points, cell with vacuum) on 16 vCPUs (AMD EPYC), summing to 50 min.", "r²SCAN single point with band energies, 6 runs (spin-polarised): from 17 s (40 atoms, 16 k-points, bands at 1 k-point) to 11 min (120 atoms, 12 k-points, bands at 17 k-points, cell with vacuum) on 16 vCPUs (AMD EPYC), summing to 44 min.", "HSE06 single point with band energies (40 atoms, 16 k-points, bands at 1 k-point, spin-polarised): 82 s on 32 vCPUs (AMD EPYC).", "HSE06 single point, 4 runs (80 atoms, spin-polarised, cell with vacuum): from 2.4 h (4 k-points) to 4.0 h (6 k-points) on 32 vCPUs (AMD EPYC), summing to 13 h.", "r²SCAN single point (120 atoms, 16 k-points, spin-polarised, cell with vacuum): 1.7 h on 16 vCPUs (AMD EPYC).", "r²SCAN single point, with its SCF unconverged, 2 runs (120 atoms, 49 k-points, spin-polarised, cell with vacuum): 3.5 to 6.4 h each on 32 vCPUs (AMD EPYC).", "r²SCAN single point, out of memory (120 atoms, 49 k-points, spin-polarised, cell with vacuum): 3 s on 32 vCPUs (AMD EPYC).", "Together these used 800 vCPU-hours.", "These runs were for 5 cuts of its faces together."]}}